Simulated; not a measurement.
{"formula": "SrH2", "space_group": "Pnma", "property": "refractive index and optical absorption", "method": {"name": "r²SCAN by independent particles, moved to HSE06's gap, without excitons, local fields, phonons or spin–orbit coupling", "program": "dft", "known_error": "In our tests on 54 crystals with direct gaps over 1.2 eV, it missed the refractive index measured below the gap by 3% on average, while Abbe numbers were about a quarter too high, and absorption near the edge was often only half the measured."}, "notes": ["Coordinates of k are in the reciprocal axes of the conventional cell.", "The remaining notes are on the crystal's structure and ground state.", "The gap in r²SCAN is typically 20 to 30% too narrow, by our tests."], "structure": {"cell": {"a": 6.347, "b": 3.842, "c": 7.301}, "sites": [["Sr", "4c", 0.2393, 0.25, 0.1119], ["H", "4c", 0.3551, 0.25, 0.4281], ["H", "4c", 0.473, 0.25, 0.8224]], "relaxed_in": "r²SCAN", "starting_structure": "a measured one, of the deuterated compound, from the Crystallography Open Database"}, "values": {"refractive_index_at_long_wavelengths": 1.89, "electronic_permittivity": 3.56, "refractive_index_at_589_nm": 1.95, "refractive_index_at_589_nm_by_polarisation": {"along a": 1.95, "along b": 1.93, "along c": 1.97}, "birefringence_at_long_wavelengths": 0.031, "birefringence_at_589_nm": 0.041, "abbe_number": 21, "onset_of_direct_absorption_at_1_per_μm_eV": 4.92, "onset_above_band_gap_eV": 0.75, "onset_of_direct_absorption_at_10_per_μm_eV": 4.99, "direct_absorption_at_589_nm_per_μm": 0, "efficiency_of_an_ideal_solar_cell_0.5_μm_thick_by_direct_absorption_percent": 0.0}, "ground_state": {"method": "r²SCAN", "program": "dft", "energy_above_hull_meV_per_atom": 0, "magnetic_order": "none"}, "notes_on_the_results": {"notes": ["Every transition is moved up by 0.56 eV, which makes the least direct gap 4.92 eV, as in HSE06. The band gap in HSE06 is 4.16 eV, and without phonons nothing is absorbed between the two.", "The transition across r²SCAN's least direct gap, at a point near k = (0, 0, 0.29), is allowed: its Kane energy 2|p|²/m is 2.37 eV, as a mean over polarisations (0.00 along a, 0.00 along b and 7.1 along c).", "Some polarisation reaches 1 per μm at 4.92 eV, and at 5.01 eV all of them do, a spread of 0.09 eV. By axis, it is first reached at 5.01 eV along a, 5.00 eV along b and 4.92 eV along c.", "Up to 12 eV, the mean ε₂, smoothed, has a peak of 6.9 at 6.0 eV.", "The onsets share the error of HSE06's gap. In our tests on crystals other than halides to which it gave 4 to 6 eV, HSE06 missed 14 measured band gaps by 0.4 eV on average, nearly always too narrow, and 28 edges of absorption by as much, either way."]}, "run_times": {"this_property": ["HSE06 single point with band energies (12 atoms, 45 k-points, bands at 8 k-points): 10 s on 16 vCPUs (AMD EPYC).", "r²SCAN single point with independent-particle optics, 2 runs (12 atoms, 90 k-points): 6 s (1 k-point for the optics, 42 empty bands) and 56 s (58 empty bands) on 4 vCPUs (AMD EPYC).", "Together these used 6.8 vCPU-minutes."]}}